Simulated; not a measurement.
{"formula": "BiVO4", "space_group": "I4_1/a", "property": "the gap and the moments in a hybrid functional", "method": {"name": "a hybrid functional, starting from the crystal as relaxed in r²SCAN", "program": "dft", "settings": {"hybrid": "B3LYP"}, "run_in": "B3LYP", "as_run": ["The DFT code calculated the crystal as relaxed in r²SCAN, with no atom moved, in B3LYP, which has 20% exact exchange at every range, with parameters fitted to molecules."], "in_general": "Bands and any moments are made self-consistent in the hybrid from the ground state's magnetic order, with atoms held and without spin–orbit coupling. The less a crystal screens, the more exact exchange it needs. In our tests against 125 nonmagnetic solids' measured gaps, HSE06 was mostly nearer where PBE0 gave under 5 eV, which averaged 0.5 too wide. PBE0 was nearer above. Beyond 6.5 eV both fell short. The DFT code gives the levels and the moments, and our own scripts find the band edges among them.", "caveats": ["Spin–orbit coupling, which is left out, may narrow this gap. In our tests on 266 insulators with bismuth, pooled over methods from PBE and r²SCAN to hybrids and G₀W₀, it took 0.45 eV off the gap in the median, and up to 1.7."]}, "notes": ["The DFT code calculated the crystal as relaxed in r²SCAN, with no atom moved, in B3LYP, which has 20% exact exchange at every range, with parameters fitted to molecules."], "values": {"band_gap_by_B3LYP_in_eV": 3.65}, "structure": {"origin_choice": 2, "cell": {"a": 5.121, "c": 11.624}, "sites": [["Bi", "4a", 0, 0.25, 0.125], ["V", "4b", 0, 0.25, 0.625], ["O", "16f", 0.1391, -0.001, 0.2963]], "relaxed_in": "r²SCAN", "starting_structure": "a calculated one from the Materials Project"}, "notes_on_the_results": {"notes": ["Band gap (B3LYP): 3.65 eV, indirect, from a point near k = (0.32, 0.35, 0) to a point near k = (0.09, 0.5, 0). The least direct gap is 3.73 eV, at a point near k = (0.11, 0.46, 0). Spin–orbit coupling, which is left out, may narrow this gap. In our tests on 266 insulators with bismuth, pooled over methods from PBE and r²SCAN to hybrids and G₀W₀, it took 0.45 eV off the gap in the median, and up to 1.7. r²SCAN's own gap is 2.42 eV, and its least direct gap is 2.49 eV. Here k is in the reciprocal axes of the conventional cell."]}, "run_times": {"this_calculation": ["B3LYP single point with band energies (12 atoms, 75 k-points, bands at 7 k-points): 20 s on 16 vCPUs (Intel Xeon)."]}}